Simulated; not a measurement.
{"fragment": "AlHCl", "formula": "AlHCl", "face": "NiAl(100)", "about": "Part of a network of reactions for the thermal atomic layer deposition of NiAl on itself. The slab was cut from the crystal at rev-vdW-DF2's lattice (a = 2.881 Å), and is 8.6 Å thick, with its lowest 57% of atoms held and Al outermost. In rev-vdW-DF2 its surface energy is 26% above that of the lowest face that was tried, (110), at chemical potentials midway between those of the film's equilibria with its two neighbouring solids. In rev-vdW-DF2's tests of this slab with Cl, CO and an adatom, a finer k-mesh than the energies' moved an energy of adsorption by up to 0.02 eV (1.4%), a wider cell (where the site was the same) by 0.007 eV (0.4%), and more held layers by 0.03 eV (1.9%), where the percentages are of those energies' mean size.", "method": "Plane-wave PAW DFT. rev-vdW-DF2 made the structures and vibrations, from starts that learned potentials proposed, and r²SCAN+rVV10, optB88-vdW and RPBE are single points on those structures. optB88-vdW is close kin to rev-vdW-DF2, so their agreement shows little, and RPBE has no dispersion, so it binds large fragments too weakly. A star marks what is adsorbed. Each fragment is alone in its cell on a clean face, where a film that grows is crowded and rough. Energies are electronic, with no zero-point energy unless they say so. The slab is Al48Ni36, with its lowest 48 atoms held, in a cell of 1.00 nm² by 25 Å, with a dipole correction. Its k-mesh is 2×2 shifted for structures and 3×3 shifted for energies, which are extrapolated from a Gaussian smearing of 0.2 eV. Each energy had a search for lower electronic states. rev-vdW-DF2's also tested for a magnet, and the other methods have spin only where it found one. Free molecules and solids were relaxed in rev-vdW-DF2 too, in cells and meshes of their own, and each method has one cutoff for them and the slab. Atoms count as bonded within 1.22 times the sum of their covalent radii plus 0.1 Å, and hollows of different stacking aren't told apart. Wavenumbers are with the slab held still, so by the reduced mass the stretch of a bond to one of its atoms is too low, by up to about half where that atom is much the lighter.", "search": "The learned potential PET-MAD relaxed 40 starts, which were made by docking it at random sites. It then tried 16 changes to the lowest. Another learned potential relaxed 96 more starts. DFT relaxed 5 of the proposed structures.", "known_errors": ["Against 9 binding energies of H, O and small molecules on Ru, Rh and Ir, derived from measurements, the mean absolute error was 0.33 eV (29% of the mean size) in rev-vdW-DF2, 0.49 (43%) in r²SCAN+rVV10, 0.33 (29%) in optB88-vdW and 0.29 (25%) in RPBE. In rev-vdW-DF2, all of them were too strong. RPBE's error is mostly that of NH₃ and two alkanes, which it binds too weakly or not at all. In rev-vdW-DF2, 7 differences between them of over 0.2 eV (0.61 on average) were 25% off, and 100% had the right sign. So rev-vdW-DF2 missed our pass mark (0.2 eV and 25%, with differences under 50% off and 85% right in sign). Trends between faces are barely tested. No measured case had a halogen, a precursor or a large ligand, or was on Mo or a compound.", "In all 26 whole reactions that were checked against tabulated enthalpies (of metal halides, carbonyls and RuO₄), all four methods put the way from the gaseous precursor to the film too far uphill, by a mean 1.6 to 1.9 eV a molecule (47% to 57% of the mean size). Their spread doesn't show this error, and how it's shared among the steps is unknown.", "A random 75 early fragments were searched again, about three times as hard and from another seed. In rev-vdW-DF2 that found a state over 0.1 eV lower (3% of a mean formation energy) in 6 of them, by at most 0.8 eV. The larger ones among them had had about 50 to 65 starts on PET-MAD, where later ones have 112."], "first_starts_that_became_something_else_on_PET-MAD": {"AlH* + Cl*": 3, "AlCl* + H*": 2}, "formation_energy_eV": {"reaction": "Al(solid) + HCl(g) → AlHCl*", "rev-vdW-DF2": -2.47, "r²SCAN+rVV10": -2.62, "optB88-vdW": -2.65, "RPBE": -2.19, "range": "0.46 eV, 19% of their mean size (0.18 eV without RPBE)", "signs": "agree"}, "in_rev-vdW-DF2": {"bonded": "Al to 4 Al; H to 1 Al", "bonds_to_the_slab_Å": {"Al1–Al(s)": [2.67, 2.73, 2.74, 2.84], "H3–Al(s)": [1.7]}, "own_bonds_Å": {"Al1–Cl2": 2.13, "Al1–H3": 1.79}, "bader_charge_e": -0.7, "bader_charges_e": {"Al1": 0.94, "Cl2": -0.82, "H3": -0.83}, "work_function_eV": {"clean": 4.22, "with_it": 5.02}, "largest_move_of_a_slab_atom_Å": 0.18, "wavenumbers_cm-1": "43 53 125 140 194 437 508 1037 1476", "poses_and_their_eV_above_it_on_the_structures_mesh": [["Al to 4 Al; H to 1 Al", 0.0], ["Al to 4 Al; Cl to 1 Al; H to 1 Al", 0.21], ["Al to 2 Al; Cl to 1 Al", 0.27], ["Al to 4 Al; Cl to 1 Al", 0.29]], "structure_Å": "Al1 0.00 0.00 1.91; Cl2 0.02 -0.07 4.04; H3 -0.32 1.74 1.66; Al(s) -0.41 2.05 -0.01; Al(s) 1.98 0.42 0.06; Al(s) -1.97 -0.36 0.06; Al(s) 0.38 -1.84 0.01"}, "run_times": ["a search for a fragment's poses with the learned potential PET-MAD (87 atoms): 133 s on 16 vCPUs (AMD EPYC).", "relaxations with a learned potential, and not DFT (87 atoms): 7 s on one shared H100.", "rev-vdW-DF2 relaxation of a slab, 6 runs (84 to 87 atoms): 53 to 181 s each on 16 vCPUs (AMD EPYC, Intel Xeon).", "rev-vdW-DF2 single point on a slab, with a search for lower electronic states, 3 runs (84 to 87 atoms): 25 to 516 s each on 16 vCPUs (AMD EPYC, Intel Xeon).", "r²SCAN+rVV10 single point on a slab, with a search for lower electronic states, 2 runs (84 to 87 atoms): 214 to 399 s each on 16 vCPUs (Intel Xeon).", "optB88-vdW single point on a slab, with a search for lower electronic states, 2 runs (84 to 87 atoms): 37 to 140 s each on 16 vCPUs (AMD EPYC, Intel Xeon).", "RPBE single point on a slab, with a search for lower electronic states, 2 runs (84 to 87 atoms): 58 to 102 s each on 16 vCPUs (Intel Xeon).", "rev-vdW-DF2 force constants of an adsorbate by finite differences in the DFT code (87 atoms): 672 s on 16 vCPUs (Intel Xeon)."]}